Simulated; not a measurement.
{"formula": "Cu2HgMnSe4", "space_group": "I-42m", "property": "band gap", "method": {"name": "HSE06, without phonons or spin–orbit coupling", "program": "dft", "known_error": "In our tests HSE06 and r²SCAN disagreed on which magnets are half-metals, as on Co₂MnSi and Co₂FeSi, and we have no test of one spin's gap against measurement."}, "notes": ["HSE06 exaggerates a metal's splitting of the spins, and can make a half-metal of one that really has no such gap, or no moments.", "The calculation keeps the crystal's symmetry, so it could miss a gap that needs orbitals or charges to order, or atoms to pair.", "The remaining notes are on the crystal's structure and ground state.", "Without a U, r²SCAN can turn an insulating sulfide or selenide with moments into a metal, as r²SCAN did GaV₄S₈ in our tests, though most such metals had no gap in HSE06 either.", "r²SCAN can give a metal moments that are too large, or that the real one lacks, and can choose the wrong order."], "structure": {"cell": {"a": 5.704, "c": 11.361}, "sites": [["Cu", "4d", 0, 0.5, 0.25], ["Hg", "2a", 0, 0, 0], ["Mn", "2b", 0, 0, 0.5], ["Se", "8i", 0.2319, 0.2319, 0.362]], "relaxed_in": "r²SCAN", "starting_structure": "a calculated one from the Alexandria database"}, "values": {"band_gap_eV": 0.0, "gap_of_one_spin_eV": 2.16}, "ground_state": {"method": "r²SCAN", "program": "dft", "energy_above_hull_meV_per_atom": 40, "band_gap_eV": 0.0, "band_gap_with_spin_orbit_eV": 0.0, "magnetic_order": "ferrimagnetic"}, "notes_on_the_results": {"notes": ["It is a half-metal in HSE06: the minority spin has a gap of 2.16 eV, with the Fermi level about 0.3 eV above the gap's lower edge.", "In r²SCAN it is a half-metal too."]}, "run_times": {"this_property": ["HSE06 single point with band energies, 2 runs (8 atoms, 75 k-points, bands at 12 k-points, spin-polarised): 1.8 to 2.0 min each on 16 vCPUs (Intel Xeon).", "PBEsol+U single point, 2 runs (8 atoms, 16 k-points, spin-polarised): 7 to 9 s each on 4 vCPUs (Intel Xeon).", "PBEsol+U search for the lowest filling of the orbitals (8 atoms, 16 k-points, spin-polarised, light settings): 11 s on 4 vCPUs (Intel Xeon).", "Together these used 62 vCPU-minutes."]}}